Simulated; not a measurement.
{"formula": "BiGeTe3", "space_group": "P-31m", "property": "point defect", "of": {"defect": "F on Te's site"}, "method": {"name": "r²SCAN+rVV10 supercell at one k-point, searched from several starting structures in PBEsol, corrected for its size, and set against HSE06's band edges", "program": "VASP 6.6.1, with our DFT code for the band edges and the permittivity, and pydefect 0.10.1 for the correction"}, "notes": ["Charges from +1 to −1 were calculated, in a supercell of 50 atoms whose images lie 10.3 Å apart. There, at one mean-value k-point, away from Γ, VASP relaxed eleven defect structures with PBEsol, and then, with r²SCAN+rVV10, the best at each charge that the defect held. A relaxation stops, often at its first step in the second functional, once it is predicted to gain under 4 meV more in the first or 8 meV in the second, and that gain is counted. One that runs out of steps may have up to 50 meV left. The size correction (after Kumagai and Oba) uses a static permittivity of 11 to 36 by axis, from our DFT code's perturbation theory with r²SCAN. That functional gives this crystal a direct gap of only 0.54 eV, so the permittivity is a rough one, from a coarse k-mesh that avoids the points of high symmetry.", "F₂ is taken as no richer than at 1000 K and 1 bar, and all else is at 0 K.", "Only the nearest neighbours are listed, so longer bonds may be left out.", "The remaining notes are on the crystal's structure and ground state.", "Without spin–orbit coupling, the gap in r²SCAN+rVV10 of a compound of Pb, Bi or Po can be far wider than the real one, as it is in PbTe and Bi₂Te₃.", "With spin–orbit coupling a gap in r²SCAN+rVV10 is usually too narrow, so it needn't be nearer the real one than the gap without."], "structure": {"cell": {"a": 7.359, "c": 7.258}, "sites": [["Bi", "2c", "1/3", "2/3", 0], ["Ge", "2e", 0, 0, 0.1661], ["Te", "6k", 0.3349, 0, 0.277]], "relaxed_in": "r²SCAN+rVV10", "starting_structure": "a calculated one, made by putting other elements into a structure from the Materials Project or the Crystallography Open Database and relaxing it with the learned potential PET-OMat"}, "values": {"host_band_gap_eV": 0.75, "stable_charges": [1, -1], "transition_levels": [{"charges": "+1/-1", "above_valence_band_eV": 0.27, "below_conduction_band_eV": 0.48}], "formation_energy_with_fermi_level_at_valence_band_top_eV": {"+1": 0.77, "-1": 1.31}, "formation_energy_with_fermi_level_in_mid_gap_eV": 0.94, "growth_for_these_energies": {"favours_the_defect": "most", "chemical_potentials_from_elements_at_0_K_eV": {"F": -3.38, "Te": -0.14}, "in_equilibrium_with": ["elemental Ge", "solid BiF₃ from the Materials Project"]}}, "ground_state": {"method": "r²SCAN+rVV10", "program": "our DFT code", "energy_above_hull_meV_per_atom": 0, "magnetic_order": "none"}, "notes_on_the_results": {"notes": ["Aligned by the mean electrostatic potential, HSE06's valence-band top lies 0.13 eV below r²SCAN+rVV10's, and its conduction-band bottom 0.13 eV above r²SCAN+rVV10's, whose gap is 0.49 eV with the supercell's settings. Spin–orbit coupling is left out, and may narrow that gap by up to about 1 eV. Unless it is said below, a deep level stays put while those edges move, so its depth changes by that edge's shift.", "The level (+1/−1) takes more than one electron at once (negative U), and there the charge 0 lies 0.26 eV higher by a hydrogen-like estimate.", "At a charge of +1, it has 1 Ge at 1.83 Å, where Te had 1 Ge at 2.59 Å, and lies 1.0 Å off the site. At a charge of −1, it has 2 Bi at 2.39 Å and 1 Ge at 2.78 Å, where Te had 1 Ge at 2.59 Å, and lies 1.3 Å off the site, and 2 Ge atoms have moved 0.6 to 0.7 Å towards the defect's site."], "on_the_method": {"known_error": "Twenty donors' levels were 0.15 eV from measured ones on average, but the seven deeper than 0.1 eV were 0.4 off and the worst 1.4; formation energies were 0.5 eV off for Schottky and Frenkel pairs, nearly all in halides, and a like calculation of neutral oxygen vacancies was 0.8 eV off."}}, "run_times": {"this_property": ["Our DFT code, r²SCAN single point, 2 runs (10 atoms): 6 s (36 k-points) and 9 s (5×5×5 k-mesh) on 4 vCPUs (AMD EPYC).", "Our DFT code, r²SCAN single point with band energies (10 atoms, 81 k-points, bands at 66 k-points): 9 s on 16 vCPUs (AMD EPYC).", "Our DFT code, r²SCAN single point with band energies, 2 runs (10 atoms, 81 k-points): 10 s (bands at 22 k-points) and 10 s (bands at 21 k-points) on 4 vCPUs (AMD EPYC).", "Our DFT code, HSE06 single point with band energies (10 atoms, 4×4×4 k-mesh, bands at 1 k-point): 49 s on 16 vCPUs (AMD EPYC).", "Our DFT code, r²SCAN single point with band energies (10 atoms, 4×4×4 k-mesh, bands at 4 k-points): 7 s on 4 vCPUs (Intel Xeon Platinum 8488C).", "Our DFT code, r²SCAN DFPT permittivity and Born charges with their ground state (10 atoms, 3×3×3 k-mesh): 6.8 min on 4 vCPUs (Intel Xeon 6975P-C).", "Our DFT code, r²SCAN DFPT Γ-point phonons with their ground state (10 atoms, 3×3×3 k-mesh): 20 min on 4 vCPUs (AMD EPYC 9R45).", "pydefect, finite-size charge corrections, 10 runs: 2 to 3 s each on 4 vCPUs (AMD EPYC), summing to 22 s.", "Its runs, timed or not, include those on the perfect crystal, and any on an element, but not those behind its hull of competing phases."]}}